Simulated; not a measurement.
{"formula": "Y2Ni12P7", "space_group": "P-3", "property": "Bader charges", "method": {"name": "r²SCAN, with Bader's analysis of the density", "program": "our DFT code", "known_error": "In our tests on over 100 crystals, our DFT code's and VASP's mean charges of an element differed by 0.01 e in the median, and by about 0.3 e at most, in perchlorates, where our DFT code's match a calculation with all the electrons."}, "notes": ["Sites are numbered by element in the order of the structure's list, and are given only where an element's atoms differ by 0.05 e or more.", "A Bader charge is not an oxidation state: in a salt it's usually smaller, and in an alloy it also counts how the atoms share the space.", "Our own script averages the atoms' charges, and gives any maximum of the density on a bond between two like atoms of a non-metal or metalloid to those atoms.", "Electrons between the atoms, as in an electride, count as an atom's unless the density has a maximum there."], "caution": "The crystal's structure or ground state is in some doubt; see the notes after the results.", "structure": {"cell": {"a": 9, "c": 3.676}, "sites": [["Y", "2d", "1/3", "2/3", 0.2493], ["Ni", "6g", 0.0572, 0.4338, 0.7496], ["Ni", "6g", 0.1143, 0.2548, 0.2552], ["P", "1a", 0, 0, 0], ["P", "6g", 0.1106, 0.7048, 0.7494]], "relaxed_in": "r²SCAN", "starting_structure": "a calculated one from the Alexandria database"}, "values": {"mean_charges_e": {"Y": 1.72, "Ni": 0.09, "P": -0.65}, "charges_of_unlike_sites_e": {"Ni1": 0.0, "Ni2": 0.18, "P1": -0.25, "P2": -0.71}, "mean_basin_volumes_Å3": {"Y": 13.4, "Ni": 10.8, "P": 14.6}}, "ground_state": {"method": "r²SCAN", "program": "our DFT code", "energy_above_hull_meV_per_atom": 7, "magnetic_order": "none"}, "notes_on_the_results": {"notes": ["The remaining notes are on the crystal's structure and ground state.", "The crystal lies 7 meV per atom above another structure of this formula, one from the Materials Project in space group P-6."]}, "run_times": {"this_property": ["Our DFT code, r²SCAN single point with Bader charges (21 atoms, 375 k-points): 40 s on 16 vCPUs (Intel Xeon)."]}}